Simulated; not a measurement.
{"formula": "Ti2VMo3", "space_group": "Cmmm", "property": "Bader charges", "method": {"name": "r²SCAN, with Bader's analysis of the density", "program": "our DFT code", "known_error": "In our tests on over 100 crystals, our DFT code's and VASP's mean charges of an element differed by 0.01 e in the median, and by about 0.3 e at most, in perchlorates, where our DFT code's match a calculation with all the electrons."}, "notes": ["Sites are numbered by element in the order of the structure's list, and are given only where an element's atoms differ by 0.05 e or more.", "A Bader charge is not an oxidation state: in a salt it's usually smaller, and in an alloy it also counts how the atoms share the space.", "Our own script averages the atoms' charges, and gives any maximum of the density on a bond between two like atoms of a non-metal or metalloid to those atoms.", "Electrons between the atoms, as in an electride, count as an atom's unless the density has a maximum there."], "structure": {"cell": {"a": 4.469, "b": 12.983, "c": 6.297}, "sites": [["Ti", "2a", 0, 0, 0], ["Ti", "2d", 0, 0, 0.5], ["Ti", "4i", 0, 0.3337, 0], ["V", "4j", 0, 0.3332, 0.5], ["Mo", "4l", 0, 0.5, 0.2572], ["Mo", "8n", 0, 0.1705, 0.2598]], "relaxed_in": "r²SCAN", "starting_structure": "a calculated one from the Alexandria database"}, "values": {"mean_charges_e": {"Ti": 1.08, "V": 0.6, "Mo": -0.92}, "charges_of_unlike_sites_e": {"Mo1": -0.98, "Mo2": -0.89}, "mean_basin_volumes_Å3": {"Ti": 10.3, "V": 11.1, "Mo": 19.8}}, "ground_state": {"method": "r²SCAN", "program": "our DFT code", "energy_above_hull_meV_per_atom": 83, "magnetic_order": "none"}, "run_times": {"this_property": ["Our DFT code, r²SCAN single point with Bader charges (12 atoms, 480 k-points): 42 s on 4 vCPUs (AMD EPYC)."]}}